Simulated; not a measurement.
{"formula": "V3Ni12Al", "space_group": "P-6m2", "property": "relaxed structure and formation energy", "method": {"name": "r²SCAN", "program": "dft", "known_error": "On magnetic metals in our tests, it missed measured formation enthalpies by 0.08 eV per atom and volumes by 2% on average. Its competing phases and elements may have used any of our builds. Put on one zero, their energies agreed within 0.13 meV per atom in nine of ten, but about one magnetic run in fifty ended in another state."}, "notes": ["A learned potential took the relaxation's first steps, and DFT finished it. No distortion of lower symmetry was looked for, except any that an order of spins or orbitals brings, so the crystal may be unstable against one.", "The hull is built from a list of measured and predicted phases of these elements, in the same method. Most of those were relaxed by a learned potential and then loosely by DFT, which in a few left the potential's cell as it was.", "In our tests the cohesive energies of 22 transition metals missed by 0.4 eV per atom on average, and a compound carries its elements' errors in proportion.", "The states at the Fermi level are averaged over about 0.1 eV.", "A label such as V1 counts that element's sites, in the structure's order.", "The formation energy is relative to bcc V, ferromagnetic fcc Ni and fcc Al.", "Our list of phases has no other structure of this formula, so none was compared.", "r²SCAN can give a metal moments that are too large, or that the real one lacks, and can choose the wrong order."], "structure": {"cell": {"a": 4.97, "c": 8.142}, "sites": [["V", "1a", 0, 0, 0], ["V", "2h", "1/3", "2/3", 0.2509], ["Ni", "3j", 0.5017, 0.4983, 0], ["Ni", "3k", 0.165, 0.835, 0.5], ["Ni", "6n", 0.8351, 0.1649, 0.2473], ["Al", "1f", "2/3", "1/3", 0.5]], "relaxed_in": "r²SCAN", "before_relaxation": {"source": "a calculated one, made by putting other elements into a structure from the Materials Project or the Crystallography Open Database and relaxing it with the learned potential PET-OMat", "space_group": "P-6m2", "cell": {"a": 5.018, "c": 8.195}, "sites": [["V", "1a", 0, 0, 0], ["V", "2h", "1/3", "2/3", 0.2533], ["Ni", "3j", 0.5012, 0.4988, 0], ["Ni", "3k", 0.1652, 0.8348, 0.5], ["Ni", "6n", 0.835, 0.165, 0.2467], ["Al", "1f", "2/3", "1/3", 0.5]]}}, "values": {"formation_energy_eV_per_atom": -0.273, "energy_above_hull_meV_per_atom": 13, "cohesive_energy_eV_per_atom": 4.86, "band_gap_eV": 0.0, "states_at_fermi_level_per_eV_per_atom": 0.52, "unenhanced_sommerfeld_coefficient_mJ_per_K2_per_mol_of_atoms": 1.23, "density_g_per_cm3": 8.43, "volume_Å3_per_atom": 10.88, "magnetic_order": "ferromagnetic", "kind_of_order_is_decided_in_this_method": true, "net_moment_μB_per_formula_unit": 1.46, "dimensions_of_bonding": 3, "is_polar": false, "nearest_neighbours_Å": {"Ni–Ni": 2.46, "V–Ni": 2.46, "Ni–Al": 2.48}, "neighbours": {"V1": "12 Ni (6 at 2.46 and 6 at 2.48 Å) [anticuboctahedron]", "V2": "12 Ni (9 at 2.49 and 3 at 2.50 Å) [cuboctahedron]", "Ni1": "8 Ni (2 at 2.46, 4 at 2.47 and 2 at 2.51 Å) and 4 V (2 at 2.48 and 2 at 2.50 Å) [anticuboctahedron]", "Ni2": "8 Ni (2 at 2.46, 4 at 2.50 and 2 at 2.51 Å), 2 Al at 2.48 Å and 2 V at 2.49 Å [anticuboctahedron]", "Ni3": "8 Ni at 2.46 to 2.51 Å, 3 V (1 at 2.46 and 2 at 2.49 Å) and 1 Al at 2.52 Å [cuboctahedron]", "Al": "12 Ni (6 at 2.48 and 6 at 2.52 Å) [anticuboctahedron]"}, "shortest_distances_of_other_pairs_Å": {"V–Al": 3.51, "V–V": 3.52}, "lowest_mixture_of_other_formulas": [{"formula": "VNi3", "space_group": "I4/mmm", "share_of_atoms": 0.5, "formation_energy_eV_per_atom": -0.223, "structure_is_from": "the Materials Project"}, {"formula": "VNi6Al", "space_group": "P4/mmm", "share_of_atoms": 0.5, "formation_energy_eV_per_atom": -0.349, "structure_is_by_analogy": true}], "energy_above_that_mixture_meV_per_atom": 13}, "run_times": {"relaxation_and_ground_state": ["The learned potential PET-OMat, first guess at the structure, which DFT may not use (16 atoms): 12 s on 4 vCPUs (AMD EPYC).", "r²SCAN single point, 15 runs: from 22 s (16 atoms, 75 k-points, spin-polarised) to 8.2 min (32 atoms, 256 k-points, spin-polarised, light settings) on 4 vCPUs, summing to 36 min.", "r²SCAN relaxation (16 atoms, 320 k-points, spin-polarised, 5 steps): 88 s on 4 vCPUs (Intel Xeon 6975P-C).", "r²SCAN relaxation (32 atoms, 300 k-points, spin-polarised, 4 steps): 1.8 min on 16 vCPUs (AMD EPYC).", "r²SCAN single point with band energies (16 atoms, 600 k-points, bands at 125 k-points, spin-polarised): 2.0 min on 4 vCPUs (Intel Xeon 6975P-C).", "Together these used 3.1 vCPU-hours."]}}